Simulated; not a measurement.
{"material": "amorphous Hf₉₁Zr₉ oxynitride with 46% N", "family": "amorphous high-κ oxides", "design": {"base": "Hf", "second": "Zr", "second_percent": 9, "third": null, "third_percent": 0, "fourth": null, "fourth_percent": 0, "nitrogen": 46}, "nominal_atomic_percent": {"Hf": 34.65, "N": 28.48, "O": 33.44, "Zr": 3.43}, "method": "One cell of this glass, which learned potentials quenched from the melt and DFT then relaxed. One cell's values scatter about the glass's. Springs kept the hot anions from pairing. So fast a quench leaves more disorder than a real glass has, and the composition may really crystallise or unmix. VASP then calculated the cells in r²SCAN+rVV10 at one k-point, without spin. A cell counts as relaxed if no force is over 0.15 eV/Å. A learned potential proposes how the ions follow a strain or a field, and directions in which it slides are pinned. That can leave one cell's modulus a fifth too high. The moduli are Voigt's averages, an upper bound. Neighbours are counted within 1.32 times the cation's usual distance to its three nearest anions, and their means are over the cations. The mean bond length averages each kind of bond's median. The formation energy is from the elements' crystals and molecules, whose runs had their own cutoff and k-meshes, with no correction. The electrons' responses are plain r²SCAN's. The spectrum is of independent electrons on a finer mesh, with the empty bands raised by HSE06's shift. Tauc's line is fitted where α is 30,000 to 200,000 per cm, and no gap is given where it ends well below the cells' lowest transitions. The index is at 633 nm, from ε∞ in a finite field, with that spectrum's dispersion.", "check_against_measurements": {"summary": "Against measurements on dense films and bulk glasses of oxides and oxynitrides, this method's mean error, and its root-mean-square error in a change, were: density 1% low and 5% (45 cases); Young's modulus 18% low and 21% (29 cases); index 1% high and 3% (34 cases); dielectric constant κ 3% low and 37% (76 cases); Tauc gap 13% low and 23% (31 cases, and 1 with no value). Over amorphous materials of all sorts, they were 1% high and 2% for 50 bond lengths, and 1% high and 13% for 53 coordination numbers. No formation energy or thermal conductivity was compared.", "properties": {"density": {"bar": "met", "least_change_taken_as_resolved": "12%"}, "Young's modulus": {"bar": "missed, with an error in a change of 21% (23% among films), against a bar of 11% and 64% for predicting no change", "least_change_taken_as_resolved": "26%"}, "refractive index": {"bar": "missed, with an error in a change of 4.1% among films, against a bar of 3.5% and 19% for predicting no change", "least_change_taken_as_resolved": "7%"}, "dielectric constant κ": {"bar": "missed, with an error in a change of 37% (45% among films), against a bar of 15% and 90% for predicting no change", "least_change_taken_as_resolved": "57%"}, "Tauc gap": {"bar": "missed, with an error in a change of 23%, against a bar of 9% and 39% for predicting no change", "least_change_taken_as_resolved": "26%"}, "mean bond length": {"bar": "missed, with an error in a change of 2.7% among films, against a bar of 2% and 22% for predicting no change", "least_change_taken_as_resolved": "4%"}, "mean coordination number": {"bar": "missed, with an error in a change of 13% (15% among films), against a bar of 10% and 69% for predicting no change", "least_change_taken_as_resolved": "17%"}}}, "atoms_in_the_cell": {"Hf": 34, "N": 28, "O": 32, "Zr": 3}, "density_g_per_cm3": 9.479, "mean_coordination": 5.973, "mean_bond_length_angstrom": 2.137, "formation_energy_ev_per_atom": -2.729, "static_dielectric_constant": 23.843, "refractive_index": 2.449, "tauc_gap_ev": 3.109, "electronic_dielectric_constant": 5.617, "hse06_gap_between_levels_at_gamma_ev": 2.965, "failures": ["It gave no elastic constants. They came out unstable, which this method's noise can cause."], "structure_from_the_learned_potential": {"cubic_cell_side_angstrom": 10.834, "positions_angstrom": {"Hf": [[10.688, 5.379, 9.682], [3.43, 0.729, 9.164], [1.848, 3.204, 8.565], [9.438, 2.489, 8.032], [3.419, 1.503, 2.865], [1.838, 8.918, 4.191], [1.826, 0.191, 6.493], [2.202, 6.273, 1.098], [5.832, 4.074, 2.671], [5.785, 5.803, 7.442], [7.109, 7.474, 2.309], [6.959, 2.315, 5.772], [9.328, 5.456, 6.684], [1.804, 4.083, 4.158], [4.118, 8.674, 7.411], [10.23, 8.765, 0.752], [3.899, 2.91, 6.05], [1.415, 6.24, 6.494], [0.113, 3.621, 1.465], [7.81, 10.738, 3.147], [6.732, 10.516, 7.948], [4.961, 10.21, 4.62], [5.991, 10.24, 10.799], [0.106, 0.715, 3.19], [4.966, 6.75, 10.618], [3.266, 3.423, 0.452], [7.758, 4.957, 10.48], [5.826, 2.889, 8.684], [10.189, 6.392, 3.577], [1.319, 8.235, 9.238], [8.179, 1.96, 0.356], [8.683, 8.083, 8.595], [3.014, 9.476, 1.194], [9.585, 10.759, 6.076]], "N": [[8.655, 3.504, 6.289], [10.79, 0.917, 7.404], [2.023, 10.026, 8.323], [10.195, 9.093, 9.508], [10.794, 4.039, 8.072], [4.813, 10.067, 8.754], [3.191, 9.412, 5.609], [4.03, 5.313, 1.027], [3.964, 2.891, 9.421], [7.652, 6.465, 7.36], [2.734, 1.795, 7.331], [9.617, 4.056, 10.829], [8.402, 9.21, 6.789], [5.667, 3.854, 6.7], [1.612, 4.602, 10.566], [1.969, 2.652, 1.959], [7.313, 9.273, 9.529], [10.691, 6.733, 7.846], [9.162, 7.452, 2.144], [6.814, 8.989, 3.782], [0.609, 2.492, 4.232], [1.201, 9.698, 0.268], [7.229, 0.416, 1.314], [0.465, 10.287, 4.969], [0.963, 7.218, 4.764], [2.511, 4.442, 6.188], [9.032, 1.069, 4.418], [1.619, 1.743, 9.936]], "O": [[7.814, 3.302, 9.167], [4.292, 10.356, 2.764], [9.71, 10.137, 2.267], [6.518, 1.182, 9.674], [7.066, 3.632, 1.09], [3.026, 7.739, 10.616], [4.714, 2.542, 1.733], [8.06, 1.1, 7.112], [3.972, 0.212, 0.274], [5.555, 1.447, 7.136], [9.406, 1.252, 9.775], [9.596, 4.526, 2.832], [10.754, 4.898, 5.183], [2.452, 7.914, 2.423], [6.322, 5.942, 3.207], [4.908, 7.191, 8.676], [5.83, 9.531, 6.385], [1.118, 5.324, 2.583], [5.252, 7.168, 6.092], [7.106, 3.297, 3.956], [6.329, 0.827, 4.438], [8.755, 6.619, 4.978], [3.627, 1.101, 4.882], [6.773, 6.452, 0.585], [5.312, 8.504, 0.927], [5.904, 4.977, 9.414], [9.792, 1.959, 1.8], [3.856, 3.483, 3.972], [8.906, 6.476, 9.889], [1.895, 10.651, 2.709], [0.514, 7.05, 0.079], [2.518, 7.363, 7.719]], "Zr": [[0.339, 0.22, 9.488], [9.484, 3.206, 4.364], [7.207, 7.934, 5.671]]}}, "structure_relaxed_by_dft": {"cubic_cell_side_angstrom": 10.828, "positions_angstrom": {"Hf": [[10.676, 5.384, 9.7], [3.447, 0.733, 9.167], [1.845, 3.206, 8.514], [9.445, 2.498, 8.022], [3.412, 1.49, 2.862], [1.841, 8.901, 4.181], [1.871, 0.212, 6.449], [2.206, 6.263, 1.106], [5.812, 4.089, 2.654], [5.761, 5.806, 7.42], [7.078, 7.497, 2.285], [6.971, 2.315, 5.757], [9.313, 5.475, 6.675], [1.791, 4.092, 4.193], [4.088, 8.689, 7.444], [10.221, 8.759, 0.739], [3.914, 2.897, 6.042], [1.404, 6.238, 6.496], [0.117, 3.602, 1.464], [7.794, 10.748, 3.152], [6.746, 10.512, 7.94], [4.957, 10.187, 4.636], [5.986, 10.242, 10.8], [0.116, 0.7, 3.163], [4.962, 6.736, 10.601], [3.25, 3.398, 0.443], [7.74, 4.955, 10.479], [5.842, 2.89, 8.677], [10.181, 6.382, 3.566], [1.327, 8.227, 9.227], [8.173, 1.969, 0.338], [8.686, 8.089, 8.578], [3.014, 9.464, 1.203], [9.592, 10.749, 6.079]], "N": [[8.661, 3.509, 6.286], [10.812, 0.945, 7.384], [2.071, 10.005, 8.284], [10.203, 9.099, 9.493], [10.79, 4.066, 8.066], [4.83, 10.058, 8.789], [3.178, 9.387, 5.605], [4.043, 5.301, 1.043], [3.982, 2.888, 9.412], [7.631, 6.475, 7.338], [2.764, 1.793, 7.337], [9.607, 4.057, 0.001], [8.369, 9.223, 6.788], [5.675, 3.84, 6.698], [1.605, 4.601, 10.577], [1.95, 2.592, 1.936], [7.319, 9.267, 9.53], [10.672, 6.767, 7.835], [9.147, 7.45, 2.136], [6.805, 9.005, 3.792], [0.618, 2.487, 4.236], [1.207, 9.7, 0.257], [7.222, 0.422, 1.31], [0.468, 10.286, 4.951], [0.977, 7.187, 4.753], [2.507, 4.424, 6.225], [9.009, 1.082, 4.437], [1.632, 1.75, 9.93]], "O": [[7.825, 3.297, 9.172], [4.272, 10.319, 2.785], [9.702, 10.133, 2.271], [6.526, 1.183, 9.677], [7.054, 3.632, 1.098], [3.036, 7.724, 10.617], [4.697, 2.546, 1.739], [8.071, 1.103, 7.116], [3.965, 0.215, 0.293], [5.564, 1.442, 7.136], [9.421, 1.257, 9.767], [9.604, 4.52, 2.829], [10.76, 4.903, 5.184], [2.429, 7.897, 2.415], [6.322, 5.964, 3.204], [4.894, 7.192, 8.658], [5.801, 9.512, 6.409], [1.132, 5.299, 2.589], [5.246, 7.152, 6.052], [7.079, 3.315, 3.954], [6.302, 0.837, 4.434], [8.763, 6.626, 4.979], [3.574, 1.077, 4.902], [6.766, 6.456, 0.574], [5.325, 8.495, 0.937], [5.904, 4.978, 9.397], [9.763, 1.96, 1.811], [3.822, 3.457, 3.98], [8.887, 6.464, 9.863], [1.888, 10.628, 2.695], [0.519, 7.061, 0.086], [2.511, 7.329, 7.736]], "Zr": [[0.355, 0.234, 9.468], [9.491, 3.198, 4.372], [7.184, 7.918, 5.659]]}}, "run_times": ["melt and quench on the learned potential PET-MAD-S 1.6 (with VASP's single points, to correct its pressure), 6 runs (97 to 100 atoms): 7,684 to 10,758 s each on 4 vCPUs (AMD EPYC).", "r²SCAN+rVV10 relaxation in VASP, 6 runs (97 to 100 atoms): 355 to 1,325 s each on 16 vCPUs (Intel Xeon).", "r²SCAN response to a field in VASP, 4 runs (97 to 100 atoms): 1,121 to 2,655 s each on 16 vCPUs (AMD EPYC, Intel Xeon).", "r²SCAN+rVV10 force constants in VASP, 4 runs (97 to 100 atoms): 522 to 2,127 s each on 16 vCPUs (AMD EPYC, Intel Xeon).", "r²SCAN+rVV10 elastic constants in VASP, with no result, 2 runs: 998 to 1,283 s each on 16 vCPUs (AMD EPYC, Intel Xeon).", "HSE06 levels in VASP, 4 runs (97 to 100 atoms): 167 to 297 s each on 16 vCPUs (AMD EPYC, Intel Xeon).", "r²SCAN optical spectrum in VASP, 4 runs (97 to 100 atoms): 551 to 947 s each on 16 vCPUs (AMD EPYC, Intel Xeon).", "r²SCAN+rVV10 elastic constants in VASP, 4 runs (97 to 100 atoms): 826 to 1,862 s each on 16 vCPUs (AMD EPYC, Intel Xeon)."]}